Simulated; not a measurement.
{"formula": "YBrCl2", "space_group": "C2/m", "property": "electric field gradients and quadrupole couplings", "method": {"name": "r²SCAN+rVV10", "program": "dft", "known_error": "In our tests on 74 crystals, 83 quadrupole couplings of various elements lay typically 10% from the measured ones, and within 25% four times in five, though small ones can be far off."}, "notes": ["The gradients are for atoms at rest. Vzz is the tensor's principal value of largest size. A coupling is the size of eQVzz/h, for the isotope's tabulated quadrupole moment Q (Stone, IAEA, INDC(NDS)-0833, 2021).", "The remaining notes are on the crystal's structure and ground state.", "The gap of a halide in r²SCAN+rVV10 is typically 25 to 35% too narrow, by our tests."], "caution": "Some of these results are doubtful; see the notes after them.", "values": {"sites": {"Y": {"Vzz_1e21_V_per_m2": -1.29, "asymmetry": 0.92}, "Br": {"Vzz_1e21_V_per_m2": -9.16, "asymmetry": 0.23, "isotope": "79Br", "quadrupole_coupling_size_MHz": 68.4, "highest_NQR_line_MHz": 34.5}, "Cl": {"Vzz_1e21_V_per_m2": -3.89, "asymmetry": 0.51, "Vzz_axis": "at 88° to its shortest bond (to Y)", "isotope": "35Cl", "quadrupole_coupling_size_MHz": 7.68, "highest_NQR_line_MHz": 4.0}}}, "structure": {"cell": {"a": 6.815, "b": 12.214, "c": 6.404, "beta": 109.46}, "sites": [["Y", "4g", 0, 0.1674, 0], ["Br", "4i", 0.233, 0, 0.2663], ["Cl", "8j", 0.2454, 0.1825, 0.7575]], "relaxed_in": "r²SCAN+rVV10", "starting_structure": "a calculated one from the Open Quantum Materials Database"}, "ground_state": {"method": "r²SCAN+rVV10", "program": "dft", "energy_above_hull_meV_per_atom": 18, "magnetic_order": "none"}, "notes_on_the_results": {"notes": ["By Löwdin's projections, Cl's p orbital along the axis of Vzz holds 1.86 electrons, and the two across it 1.79 each on average. These counts move charge from anions to cations, so they compare only between sites with like neighbours, and to about 0.03 electron. In our tests an imbalance of under 0.2 electron followed the gradient poorly.", "Where the asymmetry is near 1, Vzz's sign and axis say little.", "The remaining notes are on the crystal's structure and ground state.", "Learned potentials relaxed some other structures of this formula and put them higher, and DFT didn't calculate them, so one may still be lower."]}, "run_times": {"this_property": ["r²SCAN+rVV10 single point with electric field gradients (8 atoms, 180 k-points): 22 s on 4 vCPUs (Intel Xeon).", "r²SCAN+rVV10 single point (8 atoms, 180 k-points): 33 s on 4 vCPUs (Intel Xeon).", "Together these used 3.7 vCPU-minutes."]}}